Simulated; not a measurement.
{"formula": "Au4Bi", "space_group": "Imma", "property": "relaxed structure and formation energy", "method": {"name": "r²SCAN", "program": "dft", "known_error": "On compounds other than oxides and halides in our tests, it missed measured formation enthalpies by 0.06 eV per atom and volumes by 1.6% on average. Its competing phases and elements may have used any of our builds. Put on one zero, their energies agreed within 0.13 meV per atom in nine of ten, but about one magnetic run in fifty ended in another state."}, "notes": ["DFT took every step of the relaxation. No distortion of lower symmetry was looked for, except any that an order of spins or orbitals brings, so the crystal may be unstable against one.", "The values with spin–orbit coupling rest on a further run, with no atom moved. All the others leave it out. In our tests on four compounds of Pb, formation energies lay 0.12 eV per atom below measured enthalpies on average without the coupling, and 0.03 below with it.", "The hull is built from a list of measured and predicted phases of these elements, in the same method. Most of those were relaxed by a learned potential and then loosely by DFT, which in a few left the potential's cell as it was.", "In our tests the cohesive energies of 22 transition metals missed by 0.4 eV per atom on average, and a compound carries its elements' errors in proportion.", "Without spin–orbit coupling, which lowers free atoms of Tl, Pb, Bi and Po, the cohesive energy is too high.", "The states at the Fermi level are averaged over about 0.1 eV.", "A label such as Au1 counts that element's sites, in the structure's order.", "The formation energy is relative to fcc Au and rhombohedral Bi.", "Our list of phases has no other structure of this formula, so none was compared."], "caution": "Some of these results are doubtful; see the notes after them.", "structure": {"cell": {"a": 4.805, "b": 5.894, "c": 14.223}, "sites": [["Au", "4a", 0, 0, 0], ["Au", "4e", 0, 0.25, 0.3692], ["Au", "8h", 0, -0.0008, 0.8045], ["Bi", "4e", 0, 0.25, 0.586]], "relaxed_in": "r²SCAN", "before_relaxation": {"source": "a calculated one from the Alexandria database", "space_group": "Imma", "cell": {"a": 4.841, "b": 5.937, "c": 14.395}, "sites": [["Au", "4a", 0, 0, 0], ["Au", "4e", 0, 0.25, 0.3702], ["Au", "8h", 0, 0.0005, 0.8043], ["Bi", "4e", 0, 0.25, 0.5859]]}}, "values": {"formation_energy_eV_per_atom": 0.081, "energy_above_hull_meV_per_atom": 86, "cohesive_energy_eV_per_atom": 3.11, "band_gap_eV": 0.0, "states_at_fermi_level_per_eV_per_atom": 0.29, "unenhanced_sommerfeld_coefficient_mJ_per_K2_per_mol_of_atoms": 0.69, "density_g_per_cm3": 16.44, "volume_Å3_per_atom": 20.14, "magnetic_order": "none", "formation_energy_with_spin_orbit_eV_per_atom": 0.135, "band_gap_with_spin_orbit_eV": 0.0, "states_at_fermi_level_with_spin_orbit_per_eV_per_atom": 0.3, "dimensions_of_bonding": 3, "is_polar": false, "nearest_neighbours_Å": {"Au–Au": 2.78, "Au–Bi": 3.01}, "neighbours": {"Au1": "8 Au (2 at 2.78, 2 at 2.95 and 4 at 3.38 Å) and 4 Bi at 3.07 Å [distorted cuboctahedron]", "Au2": "10 Au (2 at 2.87, 4 at 2.96 and 4 at 3.38 Å) and 3 Bi (2 at 3.01 and 1 at 3.08 Å)", "Au3": "8 Au at 2.78 to 2.96 Å and 3 Bi (2 at 3.22 and 1 at 3.44 Å)", "Bi": "13 Au at 3.01 to 3.44 Å"}, "shortest_distances_of_other_pairs_Å": {"Bi–Bi": 3.83}, "lowest_mixture_of_other_formulas": [{"formula": "Au", "share_of_atoms": 0.6}, {"formula": "AuBi", "space_group": "P6_3/mmc", "share_of_atoms": 0.4, "formation_energy_eV_per_atom": -0.012, "structure_is_from": "Alexandria"}], "energy_above_that_mixture_meV_per_atom": 86, "lower_form_from_a_second_start": {"space_group": "Imma", "cell": {"a": 3.797, "b": 7.208, "c": 15.053}, "sites": [["Au", "4a", 0, 0, 0], ["Au", "4e", 0, 0.25, 0.4309], ["Au", "8h", 0, -0.0564, 0.817], ["Bi", "4e", 0, 0.25, 0.6348]]}}, "notes_on_the_results": {"notes": ["Started from a learned potential's guess instead, DFT relaxes the crystal into another form, with space group Imma and 20.60 Å³ per atom, which is 34 meV per atom lower, and which the energy above the hull doesn't count.", "Neighbours in that form: Au1 has 6 Au (2 at 2.78 and 4 at 2.82 Å) and 4 Bi at 3.31 Å. Au2 has 8 Au (4 at 2.82 and 4 at 2.91 Å) and 1 Bi at 3.07 Å. Au3 has 6 Au at 2.77 to 2.91 Å and 3 Bi (2 at 3.00 and 1 at 3.52 Å). Bi has 11 Au at 3.00 to 3.52 Å. The shortest Bi–Bi distance is 3.80 Å.", "The other values and the later notes are of the crystal, and not of that form.", "No lower state came from starting with parallel or opposed spins."]}, "run_times": {"relaxation_and_ground_state": ["The learned potential PET-MAD, first guess at the structure, which DFT may not use (10 atoms): 20 s on 4 vCPUs (AMD EPYC).", "r²SCAN single point, 16 runs (10 atoms): from 6 s (160 k-points, light settings) to 19 s (200 k-points, spin-polarised, light settings) on 4 vCPUs (AMD EPYC), summing to 3.0 min.", "r²SCAN single point, 8 runs (20 atoms, spin-polarised, light settings): from 9 s (80 k-points) to 42 s (120 k-points) on 16 vCPUs, summing to 3.2 min.", "r²SCAN relaxation, 4 runs (10 atoms): from 13 s to 17 s (both of those: 480 k-points, 5 steps) on 16 vCPUs, summing to 62 s.", "r²SCAN relaxation (10 atoms, 72 k-points, 4 steps): 7 s on 4 vCPUs (AMD EPYC).", "r²SCAN single point with band energies (10 atoms, 240 k-points, bands at 220 k-points): 14 s on 16 vCPUs (AMD EPYC).", "r²SCAN single point with density of states (10 atoms, 135 k-points, 1,080-point k-mesh for the density of states): 19 s on 16 vCPUs (Intel Xeon).", "r²SCAN+SOC single point with density of states (10 atoms, 135 k-points, 1,080-point k-mesh for the density of states): 31 s on 16 vCPUs (AMD EPYC).", "Together these used 99 vCPU-minutes."]}}